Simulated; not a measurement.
{"formula": "C21H18O", "space_group": "P-1", "property": "Bader charges", "method": {"name": "r²SCAN+rVV10, with Bader's analysis of the density", "program": "our DFT code", "known_error": "In our tests on over 100 crystals, our DFT code's and VASP's mean charges of an element differed by 0.01 e in the median, and by about 0.3 e at most, in perchlorates, where our DFT code's match a calculation with all the electrons."}, "notes": ["Sites are numbered by element in the order of the structure's list, and are given only where an element's atoms differ by 0.05 e or more.", "A Bader charge is not an oxidation state: in a salt it's usually smaller, and in an alloy it also counts how the atoms share the space.", "Our own script averages the atoms' charges, and gives any maximum of the density on a bond between two like atoms of a non-metal or metalloid to those atoms.", "The remaining notes are on the crystal's structure and ground state.", "In a crystal of molecules, the gap in r²SCAN+rVV10 was typically 35 to 45% narrower than by G₀W₀ in our tests."], "structure": {"cell": {"a": 5.678, "b": 8.864, "c": 15.433, "alpha": 94.52, "beta": 99.99, "gamma": 106.72}, "sites": [["C", "2i", 0.0122, 0.1195, 0.2856], ["C", "2i", 0.0095, 0.1627, 0.6213], ["C", "2i", 0.0167, 0.2947, 0.5778], ["C", "2i", 0.0539, 0.2879, 0.2651], ["C", "2i", 0.0581, -0.002, 0.7993], ["C", "2i", 0.0705, 0.8931, 0.0745], ["C", "2i", 0.094, 0.5096, 0.8015], ["C", "2i", 0.1253, 0.9996, 0.1514], ["C", "2i", 0.1489, 0.596, 0.2195], ["C", "2i", 0.141, 0.6628, 0.7796], ["C", "2i", 0.1688, 0.2164, 0.9552], ["C", "2i", 0.1767, 0.0765, 0.6114], ["C", "2i", 0.1814, 0.9345, 0.6566], ["C", "2i", 0.1858, 0.3397, 0.5222], ["C", "2i", 0.2232, 0.3383, 0.0349], ["C", "2i", 0.2965, 0.3951, 0.2867], ["C", "2i", 0.299, 0.1031, 0.8304], ["C", "2i", 0.3443, 0.5482, 0.2637], ["C", "2i", 0.3528, 0.2111, 0.907], ["C", "2i", 0.3505, 0.1259, 0.5576], ["C", "2i", 0.3534, 0.2549, 0.5121], ["H", "2i", 0.1102, 0.6379, 0.4119], ["H", "2i", 0.1247, 0.8707, 0.3363], ["H", "2i", 0.1191, 0.2923, 0.0852], ["H", "2i", 0.192, 0.1137, 0.3222], ["H", "2i", 0.1828, 0.7146, 0.201], ["H", "2i", 0.1682, 0.442, 0.0161], ["H", "2i", 0.2156, 0.8947, 0.0368], ["H", "2i", 0.1876, 0.4406, 0.4866], ["H", "2i", 0.2464, 0.4713, 0.8352], ["H", "2i", 0.3128, 0.0827, 0.174], ["H", "2i", 0.3297, 0.7451, 0.7976], ["H", "2i", 0.4233, 0.3805, 0.0649], ["H", "2i", 0.4503, 0.3573, 0.32], ["H", "2i", 0.4469, 0.103, 0.7944], ["H", "2i", 0.483, 0.0608, 0.5524], ["H", "2i", 0.4859, 0.2886, 0.4689], ["H", "2i", 0.5345, 0.629, 0.2802], ["H", "2i", 0.459, 0.7061, 0.0712], ["O", "2i", 0.3395, 0.8683, 0.6495]], "relaxed_in": "r²SCAN+rVV10", "starting_structure": "a measured one from the Crystallography Open Database"}, "values": {"mean_charges_e": {"C": 0.01, "H": 0.05, "O": -1.2}, "charges_of_unlike_sites_e": {"C1": 0.01, "C2": -0.05, "C3": -0.02, "C4": -0.02, "C5": -0.03, "C6": -0.04, "C7": -0.04, "C8": -0.05, "C9": -0.05, "C10": -0.03, "C11": 0.0, "C12": -0.04, "C13": 1.02, "C14": -0.04, "C15": -0.02, "C16": -0.05, "C17": -0.05, "C18": -0.05, "C19": -0.05, "C20": -0.04, "C21": -0.03, "H1": 0.06, "H2": 0.06, "H3": 0.05, "H4": 0.06, "H5": 0.05, "H6": 0.02, "H7": 0.05, "H8": 0.05, "H9": 0.05, "H10": 0.04, "H11": 0.04, "H12": 0.01, "H13": 0.06, "H14": 0.04, "H15": 0.08, "H16": 0.07, "H17": 0.06, "H18": 0.04}, "mean_basin_volumes_Å3": {"C": 10.5, "H": 6.4, "O": 18.1}}, "ground_state": {"method": "r²SCAN+rVV10", "program": "our DFT code", "energy_above_hull_meV_per_atom": 158, "magnetic_order": "none"}, "notes_on_the_results": {"notes": ["The basins leave out 2% of the cell, where the density is under 0.001 electrons per bohr³.", "The remaining notes are on the crystal's structure and ground state.", "Its volume ends 6% smaller than in the measured structure from which it began. The calculation leaves out thermal and zero-point expansion."]}, "run_times": {"this_property": ["Our DFT code, r²SCAN+rVV10 single point with Bader charges (80 atoms, 64 k-points): 53 s on 16 vCPUs (Intel Xeon)."]}}